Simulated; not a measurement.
{"formula": "AuGaO2", "space_group": "P6_3/mmc", "property": "relaxed structure and formation energy", "method": {"name": "r²SCAN", "program": "dft", "known_error": "On oxides and halides in our tests, it missed measured formation enthalpies by 0.07 eV per atom and volumes by 1% on average. Its competing phases and elements may have used any of our builds. Put on one zero, their energies agreed within 0.13 meV per atom in nine of ten, but about one magnetic run in fifty ended in another state."}, "notes": ["A learned potential took the relaxation's first steps, and DFT finished it. No distortion of lower symmetry was looked for, except any that an order of spins or orbitals brings, so the crystal may be unstable against one.", "The values with spin–orbit coupling rest on a further run, with no atom moved. All the others leave it out.", "The hull is built from a list of measured and predicted phases of these elements, in the same method. Most of those were relaxed by a learned potential and then loosely by DFT, which in a few left the potential's cell as it was.", "In our tests the cohesive energies of 22 transition metals missed by 0.4 eV per atom on average, and a compound carries its elements' errors in proportion.", "The formation energy is relative to fcc Au, α-Ga and O₂ molecules."], "caution": "Some of these results are doubtful; see the notes after them.", "structure": {"cell": {"a": 3.003, "c": 12.32}, "sites": [["Au", "2c", "1/3", "2/3", 0.25], ["Ga", "2a", 0, 0, 0], ["O", "4f", "1/3", "2/3", 0.0802]], "relaxed_in": "r²SCAN", "before_relaxation": {"source": "a calculated one from the Materials Project", "space_group": "P6_3/mmc", "cell": {"a": 3.006, "c": 12.335}, "sites": [["Au", "2c", "1/3", "2/3", 0.25], ["Ga", "2a", 0, 0, 0], ["O", "4f", "1/3", "2/3", 0.0804]]}}, "values": {"formation_energy_eV_per_atom": -1.332, "energy_above_hull_meV_per_atom": 3, "cohesive_energy_eV_per_atom": 4.32, "band_gap_eV": 0.27, "gap_is_direct": false, "least_direct_gap_eV": 2.1, "density_g_per_cm3": 10.31, "volume_Å3_per_atom": 12.03, "magnetic_order": "none", "formation_energy_with_spin_orbit_eV_per_atom": -1.327, "band_gap_with_spin_orbit_eV": 0.22, "least_direct_gap_with_spin_orbit_eV": 1.85, "dimensions_of_bonding": 3, "is_polar": false, "nearest_neighbours_Å": {"Ga–O": 2.0, "Au–O": 2.09}, "neighbours": {"Au": "2 O at 2.09 Å (180° apart) and 6 Au at 3.00 Å", "Ga": "6 O at 2.00 Å [GaO₆ octahedron, angles 82 to 98°]", "O": "3 Ga at 2.00 Å and 1 Au at 2.09 Å"}, "shortest_distances_of_other_pairs_Å": {"Ga–Ga": 3.0, "Au–Ga": 3.53}, "lowest_mixture_of_other_formulas": [{"formula": "Ga2O3", "space_group": "C2/m", "share_of_atoms": 0.625, "formation_energy_eV_per_atom": -2.087, "structure_is_from": "the Materials Project"}, {"formula": "Au2O3", "space_group": "Fdd2", "share_of_atoms": 0.208, "formation_energy_eV_per_atom": -0.144, "structure_is_from": "the Materials Project"}, {"formula": "Au", "share_of_atoms": 0.167}], "energy_above_that_mixture_meV_per_atom": 3}, "notes_on_the_results": {"notes": ["With a gap as narrow as this crystal's, r²SCAN can put the wrong valley lowest, as it does in Ge.", "Through its 6 O, Ga shares edges with 6 Ga. That count leaves out Au.", "Another structure of this formula, one built by analogy in space group R-3m, is level with the crystal, and has nearly the same volume.", "The relaxed crystal is itself among the listed phases, one from the Materials Project, and the Materials Project or the COD lists a sample in its space group.", "No moments survive from a start with parallel spins.", "The band gap is indirect, from M to Γ. The least direct gap lies at Γ.", "In r²SCAN, a gap as narrow as this crystal's is often half the real one, or less."]}, "run_times": {"relaxation_and_ground_state": ["r²SCAN single point, 6 runs (8 atoms): from 3 s (128 k-points, light settings) to 14 s (576 k-points) on 4 vCPUs, summing to 38 s.", "r²SCAN relaxation (8 atoms, 300 k-points, 5 steps): 10 s on 4 vCPUs (Intel Xeon Platinum 8488C).", "r²SCAN single point with band energies, 2 runs (8 atoms, 300 k-points): 4 s (bands at 8 k-points) and 9 s (bands at 124 k-points) on 4 vCPUs (Intel Xeon 6975P-C).", "r²SCAN+SOC single point with band energies (8 atoms, 128 k-points, bands at 10 k-points): 8 s on 4 vCPUs (Intel Xeon 6975P-C).", "Together these used 4.6 vCPU-minutes."]}}